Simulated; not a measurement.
{"formula": "FeNi2", "space_group": "C2/m", "property": "electric field gradients and quadrupole couplings", "method": {"name": "r²SCAN", "program": "our DFT code", "known_error": "In our tests on 74 crystals, none a known magnet or with a U, 83 quadrupole couplings lay typically 10% from the measured ones, but small ones can be far off, and in four salts with nearly degenerate d orbitals Fe's Mössbauer splittings were mostly 1.6 to 3 times too large."}, "notes": ["The gradients are for atoms at rest. Vzz is the tensor's principal value of largest size. A coupling is the size of eQVzz/h, for the isotope's tabulated quadrupole moment Q (Stone, IAEA, INDC(NDS)-0833, 2021). A site's number counts its element's sites in the structure's order.", "The gradients are those of the magnetic state, whose order, uneven filling of the orbitals or slight distortion can give a site a gradient or an asymmetry that the structure's symmetry forbids. Where it makes a site's atoms differ, the largest is given. An NQR line leaves out the hyperfine field of that order, which would split it.", "The remaining notes are on the crystal's structure and ground state.", "r²SCAN puts the magnetic metals Cr, Fe and Co too low in energy beside many of their compounds, so one that has been made can seem unstable, most of all where that element is among its competing phases.", "r²SCAN can give a metal moments that are too large, or that the real one lacks, and can choose the wrong order."], "caution": "Some of these results are doubtful; see the notes after them.", "values": {"sites": {"Fe": {"Vzz_1e21_V_per_m2": 0.8, "asymmetry": 0.78}, "Ni1": {"Vzz_1e21_V_per_m2": -1.63, "asymmetry": 0.31, "Vzz_axis": "at 47° to its shortest bond (to Fe)", "isotope": "61Ni", "quadrupole_coupling_size_MHz": 6.4, "highest_NQR_line_MHz": 3.25}, "Ni2": {"Vzz_1e21_V_per_m2": 2.47, "asymmetry": 0.93, "Vzz_axis": "towards a neighbouring Ni", "isotope": "61Ni", "quadrupole_coupling_size_MHz": 9.67, "highest_NQR_line_MHz": 5.49}, "Ni3": {"Vzz_1e21_V_per_m2": -2.96, "asymmetry": 0.17, "Vzz_axis": "at 23° to its shortest bond (to Fe)", "isotope": "61Ni", "quadrupole_coupling_size_MHz": 11.6, "highest_NQR_line_MHz": 5.82}}}, "structure": {"cell": {"a": 7.839, "b": 3.545, "c": 4.971, "beta": 106.89}, "sites": [["Fe", "4i", 0.3406, 0, 0.1814], ["Ni", "2a", 0, 0, 0], ["Ni", "2c", 0, 0, 0.5], ["Ni", "4i", 0.3319, 0, 0.6742]], "relaxed_in": "r²SCAN", "starting_structure": "a calculated one from the Alexandria database"}, "ground_state": {"method": "r²SCAN", "program": "our DFT code", "energy_above_hull_meV_per_atom": 23, "magnetic_order": "ferromagnetic"}, "notes_on_the_results": {"notes": ["By Löwdin's projections, Ni1's d orbitals hold 8.81 electrons, and dxy + dx²−y² − (dxz + dyz)/2 − dz² is −0.06, with z along the axis of Vzz; Ni2's d orbitals hold 8.83 electrons, and dxy + dx²−y² − (dxz + dyz)/2 − dz² is +0.07, with z along the axis of Vzz; Ni3's d orbitals hold 8.82 electrons, and dxy + dx²−y² − (dxz + dyz)/2 − dz² is −0.08, with z along the axis of Vzz. These counts move charge from anions to cations, so they compare only between sites with like neighbours, and to about 0.03 electron. A positive imbalance makes Vzz more positive, but uneven p orbitals, which aren't counted, often outweigh it.", "The gradient at Ni1, Ni2 and Ni3 is less sure than the known error says. In our repeats of gradients over 0.3 × 10²¹ V/m² that passed our other checks, our DFT code's and VASP's sizes differed by over a quarter at 17 of 48 sites of Ni and 12 of 44 of Ir, against 4% of all others.", "At Fe, a coarser mesh of k-points may change the gradient by up to a quarter, or by 0.04 × 10²¹ V/m² where it is small.", "Where the asymmetry is near 1, Vzz's sign and axis say little.", "The remaining notes are on the crystal's structure and ground state.", "Another structure of this formula, one from Alexandria in space group I4_1/amd, lies 8 meV per atom below the crystal."]}, "run_times": {"this_property": ["Our DFT code, r²SCAN single point with electric field gradients, 2 runs (6 atoms, spin-polarised): 1.7 min (3,240 k-points) and 3.4 min (6,480 k-points) on 16 vCPUs (AMD EPYC).", "Our DFT code, r²SCAN single point (6 atoms, 1,470 k-points, spin-polarised): 54 s on 16 vCPUs (AMD EPYC).", "Together these used 96 vCPU-minutes."]}}